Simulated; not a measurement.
{"formula": "Pd5Cu4Ga", "space_group": "P4/mmm", "property": "electric field gradients and quadrupole couplings", "method": {"name": "r²SCAN", "program": "our DFT code", "known_error": "In our tests on 74 crystals, 83 quadrupole couplings of various elements lay typically 10% from the measured ones, and within 25% four times in five, though small ones can be far off."}, "notes": ["The gradients are for atoms at rest. Vzz is the tensor's principal value of largest size. A coupling is the size of eQVzz/h, for the isotope's tabulated quadrupole moment Q (Stone, IAEA, INDC(NDS)-0833, 2021). A site's number counts its element's sites in the structure's order."], "caution": "Some of these results are doubtful; see the notes after them.", "structure": {"cell": {"a": 3.022, "c": 14.682}, "sites": [["Pd", "1a", 0, 0, 0], ["Pd", "2g", 0, 0, 0.1988], ["Pd", "2g", 0, 0, 0.4005], ["Cu", "2h", 0.5, 0.5, 0.0988], ["Cu", "2h", 0.5, 0.5, 0.2952], ["Ga", "1d", 0.5, 0.5, 0.5]], "relaxed_in": "r²SCAN", "starting_structure": "a calculated one from the Alexandria database"}, "values": {"sites": {"Pd1": {"Vzz_1e21_V_per_m2": -0.46, "asymmetry": 0.0, "isotope": "105Pd", "quadrupole_coupling_size_MHz": 7.3, "highest_NQR_line_MHz": 2.19}, "Pd2": {"Vzz_1e21_V_per_m2": null}, "Pd3": {"Vzz_1e21_V_per_m2": -1.99, "asymmetry": 0.0, "isotope": "105Pd", "quadrupole_coupling_size_MHz": 31.8, "highest_NQR_line_MHz": 9.54}, "Cu1": {"Vzz_1e21_V_per_m2": 0.28, "asymmetry": 0.0, "Vzz_axis": "along c (towards a neighbouring Cu)", "isotope": "63Cu", "quadrupole_coupling_size_MHz": 1.48, "highest_NQR_line_MHz": 0.738}, "Cu2": {"Vzz_1e21_V_per_m2": 0.94, "asymmetry": 0.0, "Vzz_axis": "along c", "isotope": "63Cu", "quadrupole_coupling_size_MHz": 4.98, "highest_NQR_line_MHz": 2.49}, "Ga": {"Vzz_1e21_V_per_m2": -0.75, "asymmetry": 0.0, "isotope": "69Ga", "quadrupole_coupling_size_MHz": 3.08, "highest_NQR_line_MHz": 1.54}}}, "ground_state": {"method": "r²SCAN", "program": "our DFT code", "energy_above_hull_meV_per_atom": 43, "magnetic_order": "none"}, "notes_on_the_results": {"notes": ["In 10²¹ V/m², Vzz comes out as −0.04 (asymmetry 0.00) at Pd2. That isn't given as a value, since it changes much with the k-points.", "At Cu1, a coarser mesh of k-points changes the gradient by 6%.", "By Löwdin's projections, Cu1's d orbitals hold 9.78 electrons, and dxy + dx²−y² − (dxz + dyz)/2 − dz² is 0.00, with z along the axis of Vzz; Cu2's d orbitals hold 9.78 electrons, and dxy + dx²−y² − (dxz + dyz)/2 − dz² is +0.02, with z along the axis of Vzz. These counts move charge from anions to cations, so they compare only between sites with like neighbours, and to about 0.03 electron. A positive imbalance makes Vzz more positive, but uneven p orbitals, which aren't counted, often outweigh it.", "The gradient at Pd1 and Pd3 is what is left of large parts that cancel. In our repeats of gradients over 0.3 × 10²¹ V/m² that passed our other checks, our DFT code's and VASP's sizes differed by over a quarter at 3 of 36 sites of Pd and 12 of 55 of Pt.", "At Pd1, Pd3 and Ga, a coarser mesh of k-points may change the gradient by up to a quarter, or by 0.04 × 10²¹ V/m² where it is small."]}, "run_times": {"this_property": ["Our DFT code, r²SCAN single point with electric field gradients (10 atoms, 2,888 k-points): 24 s on 16 vCPUs (AMD EPYC).", "Our DFT code, r²SCAN single point with electric field gradients (10 atoms, 1,350 k-points): 51 s on 4 vCPUs (AMD EPYC).", "Our DFT code, r²SCAN single point (10 atoms, 676 k-points): 45 s on 4 vCPUs (Intel Xeon).", "Together these used 13 vCPU-minutes."]}}